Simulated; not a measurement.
{"formula": "Mg2HfTaN4", "space_group": "P2/m", "property": "orbital make-up of the electronic states", "method": {"name": "r²SCAN, with Löwdin's projections of the states", "program": "our DFT code", "known_error": "In our tests on 61 crystals, our DFT code and VASP agreed within 0.05 eV on a centre and 1 point on a share nine times in ten, but another choice of orbitals often changes a share by 10 to 60% of itself, and typically moves a centre by 0.1 eV, or by 0.3 for an early metal's d and 0.7 for a metal's p."}, "notes": ["Our DFT code projects the states on free atoms' orbitals, made orthogonal by Löwdin's method, and our own script averages over energy, so counts and shares are approximate.", "A shell's centre is the mean energy of the middle 80% of its filled states, over all its element's atoms, and its marks are the means around their 10% and 90% points. Its count includes its share of the bonds, so a formally empty shell has one too.", "What a shell has below the lowest energy that is counted, as in the 2s bands of N, O and F, is left out, so its count can be short.", "Energies are from the Fermi level, and states are counted down to −12 eV. A shell may have gaps between its marks, so its centre is a mean and needn't be a level. Weight in a distant band can pull a mark far out, and the centre too.", "Densities of states are of both spins, and are converged to about 5%, except beside narrow peaks and in dips. Those at the Fermi level are averaged over about 0.1 eV, so beside a steep edge they take in its tail.", "The rest of the states lies in shells that aren't named, such as most elements' outer s, or in no orbital, as between the atoms. Most metals' empty p shells aren't projected on, so their neighbours' counts and shares take in part of that weight.", "These states are calculated without spin–orbit coupling, which would split Hf 5d and Ta 5d."], "structure": {"cell": {"a": 5.401, "b": 3.107, "c": 5.429, "beta": 109.21}, "sites": [["Mg", "1a", 0, 0, 0], ["Mg", "1e", 0.5, 0.5, 0], ["Hf", "1f", 0, 0.5, 0.5], ["Ta", "1g", 0.5, 0, 0.5], ["N", "2m", 0.2541, 0, 0.7398], ["N", "2n", 0.2574, 0.5, 0.259]], "relaxed_in": "r²SCAN", "starting_structure": "a calculated one from the Alexandria database"}, "values": {"filled_shells": {"Hf 5d": {"electrons_per_atom": 2.2, "centre_eV": -5.4, "lower_mark_eV": -7.5, "upper_mark_eV": -2.2}, "Ta 5d": {"electrons_per_atom": 2.9, "centre_eV": -5.18, "lower_mark_eV": -7.5, "upper_mark_eV": -0.6}, "N 2p": {"electrons_per_atom": 4.5, "centre_eV": -4.91, "lower_mark_eV": -7.1, "upper_mark_eV": -3.1}}, "states_at_the_fermi_level_per_eV_per_atom": 0.2, "mean_states_per_eV_per_atom_in_ranges_from_the_fermi_level": {"−1.5 to 0 eV": 0.083, "−0.3 to 0 eV": 0.19, "0 to 0.3 eV": 0.22, "0 to 1.5 eV": 0.3}, "shares_at_the_fermi_level_percent": {"Ta 5d": 49, "N 2p": 26, "Hf 5d": 18, "the rest": 8}, "states_at_the_fermi_level_per_eV_per_atom_of_its_element": {"Hf 5d": 0.29, "Ta 5d": 0.78, "N 2p": 0.1}}, "ground_state": {"method": "r²SCAN", "program": "our DFT code", "energy_above_hull_meV_per_atom": 67, "magnetic_order": "none"}, "notes_on_the_results": {"notes": ["Within 1.5 eV of the Fermi level the density of states, per eV and atom and averaged over about 0.1 eV, is highest (0.42) at +1.05 eV. Unaveraged, it is under 0.002, as in a gap or a very light band, from about −2.18 to −1.28 eV."]}, "run_times": {"this_property": ["Our DFT code, r²SCAN single point with density of states (8 atoms, 539 k-points, 3,549-point k-mesh for the density of states): 24 s on 16 vCPUs (AMD EPYC)."]}}